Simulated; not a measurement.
{"property": "capture of carriers at a defect's level", "host": "Hf₀.₅Zr₀.₅O₂ in hafnia's polar orthorhombic form, with Hf and Zr in alternate (001) planes", "formula": "HfZrO4", "space_group": "Pc", "defect": "La on a site of Hf next to La on a site of Zr", "symbol": "La_Hf–La_Zr", "level": "(+2/+1)", "series": ["Capture at the levels of La_Hf–La_Zr in Hf₀.₅Zr₀.₅O₂ in hafnia's polar orthorhombic form, with Hf and Zr in alternate (001) planes", "Capture at the (+2/+1) level of La_Hf in Hf₀.₅Zr₀.₅O₂ in hafnia's polar orthorhombic form, with Hf and Zr in alternate (001) planes, alone and with a neighbouring defect", "Capture at the (+2/+1) level of La_Zr in Hf₀.₅Zr₀.₅O₂ in hafnia's polar orthorhombic form, with Hf and Zr in alternate (001) planes, alone and with a neighbouring defect"], "method": "Every value is calculated by DFT, and not measured, in our plane-wave PAW DFT code. Each is under its method's name: the screened hybrid HSE06; DD-r²SCAN, which is r²SCAN with a share of 1/ε∞ = 0.205 of unscreened exact exchange; the middle-range hybrid HISS; or plain r²SCAN, whose gap is too narrow. The cell has 144 sites, on r²SCAN's lattice, with one mean-value k-point and smooth cutoffs centred on 510 eV (HSE06 and HISS) and 540 eV (DD-r²SCAN and r²SCAN). Each charge's start came from a search of many sites, shapes and spins in r²SCAN and HSE06, on an earlier build. HSE06 relaxed those starts. To find two states that a downhill path joins, one charge's structure is then given the other charge and relaxed. Each method relaxed both states at those spins, and followed each along the line through the minima, with closed shells kept unpolarised. Lower electronic states were searched for at both minima's structures, and not at the other points. The points take a looser SCF tolerance than the default, which moved a test's energy by under 0.2 meV. Where the carrier leaves its orbital on the defect, the difference of the two curves is extended as a straight line. Levels have Kumagai and Oba's correction (Phys. Rev. B 89, 195205), and count from that method's own band edges. The ions beyond the cell are added, as a second vibration that a point charge displaces, to the relaxation energies, Huang–Rhys factors, light, barriers and cross-sections. Cross-sections follow Alkauskas, Yan and Van de Walle (Phys. Rev. B 90, 075202), on each method's anharmonic curves. All take HSE06's electron–phonon coupling with the bands within 26 meV of the edge, uncorrected for the cell's charge, and a point charge's Sommerfeld factor at HSE06's harmonic mean mass. That analysis is by our own code. There is no spin–orbit coupling, dispersion term, vibrational entropy or narrowing of the gap by vibrations.", "lab_check": {"result": "This kind missed most of the marks that were set before it was compared with measurements. Only its levels passed. The figures are HSE06's, mostly for Si, Ge and GaN, and no gate oxide or silicon nitride was checked.", "levels": "Passed in HSE06 and DD-r²SCAN, and missed in the other two. 55 of 57 were found, and missed by 0.13 eV on average (10% of the gap), and by up to 0.67. DD-r²SCAN's missed by 0.13, HISS's by 0.18 and r²SCAN's by 0.28. Differences within a host missed by 0.14 eV, which is 90% of their mean size, though those over 0.2 eV had the right sign in 93% of pairs. The only three in oxides (Ga₂O₃ and ZnO) were all about 0.4 eV too shallow (34 to 71% of their depth). HSE06's gaps of GaN and AlN are 8% too narrow, and the other hybrids' 5 to 16% too wide. Oxides' gaps may be further off.", "relaxation_energies": "Missed. 20 were too large by 0.17 eV on average (53% of the measured mean), as an offset and not a factor, and the other hybrids' were larger still. In GaN about 0.07 eV of that comes from how the measured ones are defined. Changes within a host were good to 28%, and those over 0.1 eV had the right sign in 96% of pairs. Ten phonon energies were 37% too low, largely as they leave out the ions beyond the cell.", "light": "Missed. All 16 energies were too low, by 0.45 eV on average (17%; DD-r²SCAN's missed by 12% and HISS's by 11%) and by up to 1.3 in ZnO, though changes over 0.2 eV within a host all had the right sign. Ten widths in GaN were within 11% on average, but their order was unreliable.", "cross_sections": "Missed badly. 30 of 44 got a value. The 16 that release under three times their relaxation energy were off by a median factor of 10, and by up to 10⁵. The other 14 were off by a median factor of about 6,000, and by up to 10¹⁰ or more, nearly all too low, as were all 7 at attractive centres.", "barriers": "Missed. The cross-sections' own had a value for only 11, which missed by 0.02 eV on average, or as much as their size. Of the 16 classical barriers on the curves, 8 were under 0.1 eV, and the rest were 0.12 to 2.3 eV. So a high barrier or a small cross-section here doesn't show that the real capture is slow."}, "known_error": "A random sample, of 69 levels of 25 defects, was repeated in HSE06 in a cell about twice as large, at one k-point. In gaps over 2 eV the levels moved by 0.3% of the gap on average, the relaxation energies by 1.5% of their mean and the barriers by 5% of theirs. In narrower gaps those were 1.3%, 7% and 27%, the last mostly in a few cases. Cross-sections typically moved under twofold, but at worst by over 10⁵ (in Ge). By the later, fuller set of those repeats, about one in nine distances between the minima, and one in seven Huang–Rhys factors, moved by 10% or more. Searching 26 crossings in all coordinates changed their barriers by about 20% of their mean, and lowered 5 by over 0.1 eV. In a small cell, VASP's HSE06 repeated 172 sums of the two relaxation energies to 0.3% of their mean in the wider gaps, and to 0.5% in the narrower. In one more it ended in another electronic state, and was 55% higher. A barrier that rests on an extended curve is rough. Searching 61 defects again, with three times the random moves, found a lower state at 7 of their 183 stable charges (4%).", "definitions": "Q is the mass-weighted distance along the straight line from the higher charge's minimum (x = 0) to the lower's (x = 1). A charge's relaxation energy is its energy at the other's structure above its own minimum. Its phonon energy is from the cell's curvature along Q about that minimum, and its Huang–Rhys factor counts the phonons in its relaxation. A barrier on the curves is the least classical energy at which the two states meet, with the carrier at its band's edge. Tunnelling or a crossing off the line can make a real activation energy far lower, and a repulsive centre's field adds to it. Marcus's is (released − λ)²/4λ, for the mean relaxation energy λ, where the two are within twofold. A capture is inverted if it releases more than the final charge's relaxation energy. Light's energies are vertical ones, between the level and that band's edge. They're given where they lie in the gap and both charges keep the carrier on the defect, and don't show that it glows. A width is at half height, for a Gaussian. It takes one vibration along the line for all those in the cell, and so is narrower than they would give wherever soft and stiff ones both take part. A cross-section is for direct capture by many phonons alone, into one final structure, and is the coefficient over √(3kT/m), with the density-of-states mass. It leaves out capture through excited or hydrogen-like states, other vibrations, Auger capture and light, so a real one can be far larger. The carrier is taken to be in its band, though many oxides trap holes by themselves. A host's atom between the sites, with an empty site beside it, has sometimes just swung aside by about 1 Å, with its bonds whole. A small v is a vacancy.", "notes_with_values_in_HSE06_unless_they_name_another_method": ["In this host HSE06 traps a hole with no defect, about 0.35 eV from its band's edge. So a defect binds one only by as much as its level is deeper than that.", "Some of these results are doubtful; see the notes after them."], "band_gap_eV": {"HSE06": 5.62, "DD-r²SCAN": 6.33, "HISS": 6.49, "r²SCAN": 4.47}, "level_above_valence_band_eV": {"HSE06": 0.53, "DD-r²SCAN": 0.9, "HISS": 0.95, "r²SCAN": -0.05}, "distance_between_the_minima_u½Å": {"HSE06": 2.94, "DD-r²SCAN": 2.93, "HISS": 2.99, "r²SCAN": 2.48}, "longest_move_of_an_atom_Å": {"HSE06": 0.2, "DD-r²SCAN": 0.21, "HISS": 0.22, "r²SCAN": 0.17}, "part_of_each_relaxation_energy_from_ions_beyond_the_cell_eV": 0.29, "states": [{"charge": 2, "net_spin_μB": 2, "structure_in_HSE06": "One La lies on a 7-fold site of Zr, with 8 O at 2.33 to 2.89 Å. Those two atoms are 3.59 Å apart. Of the host's other atoms, these have drawn together: O–O from 2.72 to 1.46 Å.", "relaxation_is_a_rough_one_from_an_extended_curve_in": "HSE06, DD-r²SCAN and r²SCAN", "relaxation_energy_eV": {"HSE06": 1.04, "DD-r²SCAN": 1.14, "HISS": 1.25, "r²SCAN": 0.7}, "phonon_energy_meV": {"HSE06": 31, "DD-r²SCAN": 32, "HISS": 33, "r²SCAN": 25}, "Huang_Rhys_factor": {"HSE06": 28.0, "DD-r²SCAN": 30.0, "HISS": 33.0, "r²SCAN": 20.0}}, {"charge": 1, "net_spin_μB": 1, "structure_in_HSE06": "One La lies on a 7-fold site of Hf, with 8 O at 2.20 to 3.13 Å. One La lies on a 7-fold site of Zr, with 8 O at 2.32 to 2.91 Å. Those two atoms are 3.58 Å apart. Of the host's other atoms, these have drawn together: O–O from 2.72 to 1.46 Å.", "relaxation_energy_eV": {"HSE06": 1.52, "DD-r²SCAN": 1.56, "HISS": 1.68, "r²SCAN": 0.94}, "phonon_energy_meV": {"HSE06": 34, "DD-r²SCAN": 35, "HISS": 35, "r²SCAN": 33}, "Huang_Rhys_factor": {"HSE06": 40.0, "DD-r²SCAN": 40.0, "HISS": 43.0, "r²SCAN": 23.0}}], "electron_capture": {"reaction": "La_Hf–La_Zr(+2) + e⁻ → La_Hf–La_Zr(+1)", "centre": "attractive", "energy_released_eV": {"HSE06": 5.08, "DD-r²SCAN": 5.44, "HISS": 5.55, "r²SCAN": 4.52}, "barrier_rests_on_an_extended_curve_in": "HSE06, DD-r²SCAN, HISS and r²SCAN", "barrier_on_the_curves_eV": {"r²SCAN": "over 2.5"}, "Marcus's_barrier_eV": {"HSE06": "over 2.5", "DD-r²SCAN": "over 2.5", "HISS": "over 2.5", "r²SCAN": "over 2.5"}, "emitted_light_eV": {"HSE06": 3.57, "DD-r²SCAN": 3.87, "HISS": 3.86, "r²SCAN": 3.58}, "its_width_at_0_K_eV": {"HSE06": 0.64, "DD-r²SCAN": 0.65, "HISS": 0.67, "r²SCAN": 0.44}, "doubts_on_the_cross_section": "In HSE06 the capture releases over three times its relaxation energy, where one vibration gives far too little, and other routes usually take over. An attractive centre often captures much faster through its hydrogen-like states.", "direct_multiphonon_cross_section_at_300_K_cm²": {"HSE06": "under 1e-24", "DD-r²SCAN": "under 1e-24", "HISS": "under 1e-24", "r²SCAN": "under 1e-24"}, "in_HSE06": {"coupling_eV_per_u½Å": 0.014, "coupling_taken_at": "La_Hf–La_Zr(+2)", "Sommerfeld_factor_at_300_K": 18.0}}, "hole_capture": {"reaction": "La_Hf–La_Zr(+1) + h⁺ → La_Hf–La_Zr(+2)", "centre": "repulsive", "energy_released_eV": {"HSE06": 0.53, "DD-r²SCAN": 0.9, "HISS": 0.95, "r²SCAN": -0.05}, "barrier_rests_on_an_extended_curve_in": "HSE06, DD-r²SCAN and r²SCAN", "barrier_on_the_curves_eV": {"HSE06": 0.08, "DD-r²SCAN": 0.02, "HISS": 0.03}, "Marcus's_barrier_eV": {"HSE06": 0.11, "DD-r²SCAN": 0.04, "HISS": 0.05, "r²SCAN": 0.23}, "absorbed_light_that_frees_the_carrier_eV": {"HSE06": 2.05, "DD-r²SCAN": 2.46, "HISS": 2.63, "r²SCAN": 0.89}, "direct_multiphonon_cross_section_at_300_K_cm²": {"HSE06": 3.1e-17, "DD-r²SCAN": 2.9e-16, "HISS": 2.1e-16, "r²SCAN": 6.9e-20}, "its_range_among_the_hybrids_in_decades": 1.0, "in_HSE06": {"coupling_eV_per_u½Å": 0.033, "coupling_taken_at": "La_Hf–La_Zr(+2)", "Sommerfeld_factor_at_300_K": 0.016, "coefficient_at_300_K_cm³_per_s": 2.3e-10, "cross_section_cm²": {"150 K": 4.3e-18, "450 K": 8.4e-17}, "its_activation_energy_near_300_K_eV": 0.07}}, "agreement_between_methods": {"the_level_lies": {"in the gap's lower half": "HSE06, DD-r²SCAN and HISS", "outside the gap": "r²SCAN"}, "the_lower_barrier_on_the_curves_is": {"the hole's": "HSE06, DD-r²SCAN, HISS and r²SCAN"}, "the_electron's_capture_is": {"inverted": "HSE06, DD-r²SCAN, HISS and r²SCAN"}, "the_hole's_capture_is": {"not inverted": "HSE06, DD-r²SCAN, HISS and r²SCAN"}, "range_of_λ_among_the_hybrids_as_percent_of_its_mean": 14}, "atoms_in_HSE06": {"orbital_that_takes_the_carrier": "By Löwdin's projections at x = 0.5 and one k-point, which can make like atoms differ, it has 42% on O2 (mostly p), 28% on O13 (mostly p) and 6% on La1 (mostly p), and 11% on the half of the atoms that is furthest from the defect.", "bonds_and_near_distances_that_change_most_Å_from_+2_to_+1": ["O2–O13 2.09 → 2.41", "O13–Zr2 2.212 → 2.073", "O2–La1 2.297 → 2.200", "O14–Zr1 2.159 → 2.250", "Zr1–O2 2.115 → 2.024", "Hf1–O15 2.047 → 2.119", "O12–La1 3.333 → 3.396"], "columns": "atom | place at x = 0, in Å from the defect's middle | move to x = 1, in Å | moments at x = 0 and 1, in μB | Bader charges likewise", "nearest_atoms": ["La1 | 0.04 1.28 1.25 | 0.00 -0.04 0.01 | 0.05 0.00 | 2.19 2.18", "La2 | -0.04 -1.28 -1.25 | -0.01 0.00 0.00 | 0.05 0.05 | 2.21 2.21", "O1 | -1.33 0.09 2.58 | -0.01 -0.03 0.02 | 0.00 0.00 | -1.36 -1.36", "O2 | -0.73 3.30 0.47 | -0.02 -0.19 -0.07 | 0.49 0.00 | -1.04 -1.36", "O3 | 0.81 2.30 3.19 | 0.01 -0.02 0.02 | 0.00 0.00 | -1.35 -1.35", "O4 | 0.73 -3.30 -2.11 | 0.00 0.00 0.00 | 0.51 0.51 | -1.03 -1.03", "O5 | 1.53 0.02 -0.03 | 0.01 -0.03 -0.01 | 0.00 0.00 | -1.37 -1.38", "O6 | -0.80 -2.21 0.79 | 0.00 -0.01 0.00 | 0.00 0.00 | -1.36 -1.36", "O7 | -2.01 -2.29 -2.17 | -0.01 0.00 0.00 | 0.00 0.00 | -1.35 -1.35", "O8 | -1.59 0.10 -0.05 | -0.02 -0.03 0.00 | 0.02 0.01 | -1.35 -1.35", "O9 | 1.43 -0.21 2.56 | 0.03 -0.04 0.03 | 0.02 0.00 | -1.36 -1.37", "O10 | 1.51 -0.11 -2.71 | -0.01 -0.01 -0.01 | 0.00 0.00 | -1.38 -1.38", "O11 | -1.31 0.25 -2.66 | 0.00 0.01 0.00 | 0.00 0.00 | -1.38 -1.39", "O12 | 0.74 2.15 -1.89 | 0.01 0.01 -0.04 | 0.01 0.00 | -1.37 -1.38", "Hf1 | -2.60 3.90 1.27 | 0.11 0.03 -0.09 | 0.00 0.00 | 2.78 2.78", "Zr1 | -0.13 3.91 -1.46 | -0.06 -0.01 0.09 | 0.00 0.00 | 2.72 2.72", "O13 | -1.39 5.22 -0.03 | -0.03 0.16 -0.05 | 0.37 0.00 | -1.15 -1.38", "O14 | 1.42 4.86 -2.63 | 0.00 0.01 0.02 | 0.00 0.00 | -1.39 -1.39", "O15 | -3.89 4.88 2.52 | 0.03 -0.02 -0.03 | 0.00 0.00 | -1.38 -1.39", "Zr2 | -2.84 6.24 -1.35 | 0.02 0.00 0.00 | 0.02 0.00 | 2.74 2.74"]}, "curves_in_HSE06": {"columns": "x | Q in u½Å | the cell's energy in eV above its own minimum, of La_Hf–La_Zr(+2) | of La_Hf–La_Zr(+1). Brackets mark a point that the curve leaves out, as one charge's electrons are changing their state there or before it, and a dash one that wasn't obtained.", "points": ["-1.46 | -4.27 | 2.617 | –", "-1.10 | -3.23 | 1.421 | –", "-0.75 | -2.20 | 0.622 | –", "-0.40 | -1.17 | 0.164 | (1.469)", "0.00 | 0.00 | 0.000 | 1.230", "0.25 | 0.73 | 0.057 | 0.683", "0.50 | 1.47 | 0.214 | 0.300", "0.75 | 2.20 | 0.439 | 0.074", "1.00 | 2.94 | (0.658) | 0.000", "1.34 | 3.94 | (0.836) | 0.137", "1.72 | 5.04 | – | 0.598", "2.10 | 6.16 | – | 1.399", "2.50 | 7.33 | – | 2.600"]}, "host_crystal": {"primitive_cell_Å": ["0.0000 5.0511 0.0000", "-0.0077 0.0000 5.0781", "5.2654 0.0000 -0.0080"], "supercell_matrix": [[-2, 1, -1], [1, -2, -1], [-1, -2, 1]], "nearest_image_Å": 12.5, "means_over_directions_in_r²SCAN": {"optical_permittivity": 4.88, "static_permittivity": 23.6, "mean_longitudinal_optical_phonon_meV": 83}, "masses_of_one_band_and_valley_in_HSE06": {"electron": {"density_of_states": 1.8, "harmonic_mean": 1.8}, "hole": {"density_of_states": 2.5, "harmonic_mean": 1.7}}}, "notes_on_the_results": {"notes_with_values_in_HSE06_unless_they_name_another_method": ["In r²SCAN the level lies outside the gap, so one of the two charges would give up its carrier to a band.", "With no defect, this host traps two holes in HSE06 as an O–O bond, and this level is little deeper than that, if at all. "]}, "run_times": ["HSE06 relaxation and search for lower electronic states in our DFT code, 3 runs (144 atoms): 33 to 46 s each on one H100.", "HSE06 in our DFT code: both charges' relaxations, the points of both curves, and the searches for lower electronic states (144 atoms): 264 s on one H100.", "HSE06 relaxation of the perfect supercell, and band edges in the primitive cell, in our DFT code (144 atoms): 24 s on one H200.", "HSE06 electron–phonon couplings with the band edges in our DFT code (144 atoms): 184 s on one H100.", "DD-r²SCAN in our DFT code: both charges' relaxations, the points of both curves, and the searches for lower electronic states (144 atoms): 294 s on one H100.", "DD-r²SCAN relaxation of the perfect supercell, and band edges in the primitive cell, in our DFT code (144 atoms): 24 s on one H200.", "HISS in our DFT code: both charges' relaxations, the points of both curves, and the searches for lower electronic states (144 atoms): 291 s on one H100.", "HISS relaxation of the perfect supercell, and band edges in the primitive cell, in our DFT code (144 atoms): 34 s on one H200.", "r²SCAN in our DFT code: both charges' relaxations, the points of both curves, and the searches for lower electronic states (144 atoms): 1,169 s on 32 vCPUs (Intel Xeon 6975P-C).", "r²SCAN relaxation of the perfect supercell, and band edges in the primitive cell, in our DFT code (144 atoms): 17 s on 32 vCPUs (AMD EPYC)."]}